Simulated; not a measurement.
{"formula": "Zn2TeSe", "space_group": "R3m", "property": "point defect", "of": {"defect": "Te vacancy"}, "method": {"name": "DD-RSH-CAM supercell at one k-point, with the atoms held where r²SCAN+rVV10 left them after a search in PBEsol, and corrected for its size", "program": "VASP 6.6.1, with our DFT code for the band gap and the permittivities, and pydefect 0.10.1 for the correction", "known_error": "Seven anion vacancies' levels were 0.2 eV from measured ones on average."}, "notes": ["Charges from +2 to −4 were calculated, in a supercell of 48 atoms whose images lie 11.0 Å apart. There, at one mean-value k-point, away from Γ, VASP relaxed 20 defect structures with PBEsol, and then, with r²SCAN+rVV10, the best at each charge that the defect held. A relaxation stops, often at its first step in the second functional, once it is predicted to gain under 4 meV more in the first or 8 meV in the second, and that gain is counted. One that runs out of steps may have up to 50 meV left. The size correction (after Kumagai and Oba) uses a static permittivity of 10.0 to 10.2 by axis.", "VASP then ran DD-RSH-CAM on six of the defect's structures and on the perfect cell, with the atoms held. Those are the states that were stable in r²SCAN or might become so, and the hybrid hasn't tested any other charge. The valence-band top is the perfect cell's highest level, moved by r²SCAN's step from its k-point to the true top, and the gap of 2.0 eV is DD-RSH-CAM's by our DFT code. These values leave out spin–orbit coupling, which narrows the ground state's gap by 0.26 eV. DD-RSH-CAM's share of exact exchange falls from 100% at short range to 14% at long range, which is the inverse of the crystal's electronic permittivity, and is half way between at 0.4 Å.", "Only the nearest neighbours are listed, so longer bonds may be left out.", "The remaining notes are on the crystal's structure and ground state.", "Without spin–orbit coupling, a narrow gap in r²SCAN+rVV10 of a compound of Sb, Te, Hg or Tl can be too wide as well as too narrow.", "With spin–orbit coupling a gap in r²SCAN+rVV10 is usually too narrow, so it needn't be nearer the real one than the gap without."], "caution": "Some of these results are doubtful; see the notes after them.", "structure": {"cell": {"a": 4.151, "c": 20.311}, "sites": [["Zn", "3a", 0, 0, 0], ["Zn", "3a", 0, 0, 0.4894], ["Te", "3a", 0, 0, 0.6189], ["Se", "3a", 0, 0, 0.1201]], "relaxed_in": "r²SCAN+rVV10", "starting_structure": "a calculated one from the Materials Project"}, "values": {"host_band_gap_eV": 2.0, "stable_charges": [2, 0, -2], "transition_levels": [{"charges": "+2/0", "above_valence_band_eV": 0.74, "below_conduction_band_eV": 1.26}, {"charges": "0/-2", "above_valence_band_eV": 1.95, "below_conduction_band_eV": 0.05}]}, "ground_state": {"method": "r²SCAN+rVV10", "program": "our DFT code", "energy_above_hull_meV_per_atom": 31, "magnetic_order": "none"}, "notes_on_the_results": {"notes": ["As the Fermi level rises through the gap, the defect's charge goes from +2 to 0, then −2. (+2/0) lies 0.74 eV above the valence-band top and 1.26 eV below the conduction-band bottom. It takes more than one electron at once (negative U), and there the charge +1 lies 0.81 eV higher. (0/−2) lies 1.95 eV above the valence-band top and 0.05 eV below the conduction-band bottom. It takes more than one electron at once (negative U), and there the charge −1 lies 0.18 eV higher.", "Counting from the valence-band top, the study from r²SCAN+rVV10's energies, in HSE06's gap of 1.5 eV, has (+2/0) at 0.54 eV; (0/−2) at 1.49 eV. That puts (+2/0) 1.00 eV and (0/−2) 0.06 eV below HSE06's conduction-band bottom.", "At a charge of +2, its 4 nearest Zn (at first 2.59 to 2.63 Å away) move about 0.5 Å outwards. At a charge of 0, its 4 nearest Zn (at first 2.59 to 2.63 Å away) move by up to 0.6 Å outwards and 0.7 Å inwards. At a charge of −2, one Zn atom nearby moves 1.4 Å towards the site, and then has 2 Zn at 2.42 to 2.88 Å and 2 Te at 2.83 Å, while 2 other Zn atoms move 0.7 to 1.0 Å towards the site.", "That near the conduction-band bottom, and at so high a charge, (0/−2) may not lie in the gap at all, given the error of the correction for the cell's size.", "The remaining notes are on the crystal's structure and ground state.", "Another structure of this formula, one from Alexandria in space group I-42d, lies 17 meV per atom below the crystal."]}, "run_times": {"this_property": ["Our DFT code, r²SCAN DFPT permittivity and Born charges with their ground state (4 atoms, 256 k-points, 864-point k-mesh for the density and further k-points of its own for the field's response): 63 s on 4 vCPUs (AMD EPYC).", "Our DFT code, RPA@r²SCAN dielectric matrix at one q-point with its ground state (4 atoms, 4 k-points, 907 empty bands, 150 eV screening cutoff): 15 s on 16 vCPUs (AMD EPYC).", "Our DFT code, DD-RSH-CAM single point (4 atoms, 196 k-points): 61 s on 16 vCPUs (Intel Xeon).", "Our DFT code, r²SCAN single point, 2 runs (4 atoms): 4 s (108 k-points) and 7 s (392 k-points) on 4 vCPUs.", "Our DFT code, r²SCAN single point with band energies, 3 runs (4 atoms): from 5 s (108 k-points, bands at 68 k-points) to 9 s (108 k-points, bands at 3 k-points) on 4 vCPUs, summing to 19 s.", "Our DFT code, HSE06 single point (4 atoms, 196 k-points): 26 s on 16 vCPUs (Intel Xeon).", "Our DFT code, r²SCAN DFPT Γ-point phonons, permittivity and Born charges with their ground state (4 atoms, 256 k-points, 864-point k-mesh for the density and further k-points of its own for the field's response): 2.5 min on 4 vCPUs (Intel Xeon Platinum 8488C).", "pydefect, finite-size charge corrections, 30 runs: 2 to 3 s each on 4 vCPUs, summing to 70 s.", "Its runs, timed or not, include those on the perfect crystal, and the semilocal search for the defect's structures."]}}